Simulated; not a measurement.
{"formula": "CsAg(NO3)2", "space_group": "C2/m", "property": "shifts of the vibrations at Γ with pressure", "method": {"name": "harmonic modes at Γ, from force constants by perturbation theory in r²SCAN, in cells with 2% less and more volume, with the shape and atoms relaxed", "program": "The DFT code, with our own scripts for the modes and their slopes", "known_error": "In our tests on 14 insulators without moments, half of 62 measured slopes, all under 10 cm⁻¹ per GPa, were met within 0.4, and nine in ten within 1.1."}, "notes": ["A Grüneisen parameter is −d ln ν/d ln V, and a slope is that times the frequency over the bulk modulus, both at zero pressure and 0 K.", "Under 50 cm⁻¹ neither a Grüneisen parameter nor a slope counts as a value, since a small error in the forces can change them much.", "In our tests, two codes' Grüneisen parameters differed by up to 0.15 for lines above 170 cm⁻¹, and mostly by up to 0.4 for those from 90 to 150, and none under 90 was compared. For a line near 90 cm⁻¹ that pressure softens fast, they were −5.9 and −4.4.", "Polar modes are taken at their transverse frequencies.", "The cell's angles change too, so the axes' changes needn't add up to the volume's.", "The remaining notes are on the crystal's structure and ground state.", "r²SCAN puts Cu's and Ag's filled d levels too high, so such a compound's gap is typically 0.8 to 1.5 eV too narrow, and can close."], "caution": "Some of these results are doubtful; see the notes after them.", "values": {"highest_mode_slope_cm-1_per_GPa": 8.6, "highest_mode_gruneisen_parameter": 0.12, "least_gruneisen_parameter_of_modes_from_50_cm-1": -0.7, "modes": [{"frequency_cm-1": 28, "symmetry": "Bu", "allowed_in": "infrared", "gruneisen_parameter": null, "slope_cm-1_per_GPa": null, "kinetic_energy_and_motion": "Ag 36%, Cs 34%, O 23%"}, {"frequency_cm-1": 29, "symmetry": "Bg", "allowed_in": "Raman", "gruneisen_parameter": null, "slope_cm-1_per_GPa": null, "kinetic_energy_and_motion": "Ag 70%, Cs 18%"}, {"frequency_cm-1": 32, "symmetry": "Ag", "allowed_in": "Raman", "gruneisen_parameter": null, "slope_cm-1_per_GPa": null, "kinetic_energy_and_motion": "Ag 45%, Cs 36%"}, {"frequency_cm-1": 34, "symmetry": "Au", "allowed_in": "infrared", "gruneisen_parameter": null, "slope_cm-1_per_GPa": null, "kinetic_energy_and_motion": "Ag 62%, Cs 21%, O 15%"}, {"frequency_cm-1": 45, "symmetry": "Au", "allowed_in": "infrared", "gruneisen_parameter": null, "slope_cm-1_per_GPa": null, "kinetic_energy_and_motion": "O 66%, N 17%, Cs 16%; shifts NO₃ groups"}, {"frequency_cm-1": 46, "symmetry": "Ag", "allowed_in": "Raman", "gruneisen_parameter": null, "slope_cm-1_per_GPa": null, "kinetic_energy_and_motion": "Cs 57%, Ag 28%"}, {"frequency_cm-1": 49, "symmetry": "Bg", "allowed_in": "Raman", "gruneisen_parameter": null, "slope_cm-1_per_GPa": null, "kinetic_energy_and_motion": "Cs 63%, Ag 26%"}, {"frequency_cm-1": 50, "symmetry": "Ag", "allowed_in": "Raman", "gruneisen_parameter": null, "slope_cm-1_per_GPa": null, "kinetic_energy_and_motion": "Cs 40%, Ag 36%, O 20%"}, {"frequency_cm-1": 61, "symmetry": "Bu", "allowed_in": "infrared", "gruneisen_parameter": 2.3, "slope_cm-1_per_GPa": 6.9, "kinetic_energy_and_motion": "Cs 45%, O 43%"}, {"frequency_cm-1": 68, "symmetry": "Bu", "allowed_in": "infrared", "gruneisen_parameter": 2.0, "slope_cm-1_per_GPa": 6.8, "kinetic_energy_and_motion": "O 52%, Ag 26%, Cs 16%"}, {"frequency_cm-1": 70, "symmetry": "Ag", "allowed_in": "Raman", "gruneisen_parameter": 2.8, "slope_cm-1_per_GPa": 9.6, "kinetic_energy_and_motion": "O 65%, Cs 24%"}, {"frequency_cm-1": 73, "symmetry": "Bu", "allowed_in": "infrared", "gruneisen_parameter": 2.6, "slope_cm-1_per_GPa": 9.3, "kinetic_energy_and_motion": "O 51%, Cs 31%; shifts NO₃ groups"}, {"frequency_cm-1": 75, "symmetry": "Ag", "allowed_in": "Raman", "gruneisen_parameter": 2.3, "slope_cm-1_per_GPa": 8.2, "kinetic_energy_and_motion": "Cs 39%, O 27%, Ag 27%"}, {"frequency_cm-1": 75, "symmetry": "Au", "allowed_in": "infrared", "gruneisen_parameter": 2.4, "slope_cm-1_per_GPa": 8.7, "kinetic_energy_and_motion": "O 80%; turns NO₃ groups"}, {"frequency_cm-1": 77, "symmetry": "Bg", "allowed_in": "Raman", "gruneisen_parameter": 2.4, "slope_cm-1_per_GPa": 8.8, "kinetic_energy_and_motion": "O 75%, N 15%; shifts NO₃ groups"}, {"frequency_cm-1": 102, "symmetry": "Bg", "allowed_in": "Raman", "gruneisen_parameter": 0.5, "slope_cm-1_per_GPa": 2.5, "kinetic_energy_and_motion": "O 96%; turns NO₃ groups"}, {"frequency_cm-1": 119, "symmetry": "Au", "allowed_in": "infrared", "gruneisen_parameter": 1.6, "slope_cm-1_per_GPa": 9.2, "kinetic_energy_and_motion": "O 75%, Cs 16%"}, {"frequency_cm-1": 123, "symmetry": "Bg", "allowed_in": "Raman", "gruneisen_parameter": 2.6, "slope_cm-1_per_GPa": 15.5, "kinetic_energy_and_motion": "O 81%"}, {"frequency_cm-1": 133, "symmetry": "Bg", "allowed_in": "Raman", "gruneisen_parameter": 2.2, "slope_cm-1_per_GPa": 14.5, "kinetic_energy_and_motion": "O 98%; turns NO₃ groups"}, {"frequency_cm-1": 134, "symmetry": "Au", "allowed_in": "infrared", "gruneisen_parameter": 0.8, "slope_cm-1_per_GPa": 4.9, "kinetic_energy_and_motion": "O 92%; turns NO₃ groups"}, {"frequency_cm-1": 137, "symmetry": "Bg", "allowed_in": "Raman", "gruneisen_parameter": 1.7, "slope_cm-1_per_GPa": 11.3, "kinetic_energy_and_motion": "O 90%; turns NO₃ groups"}, {"frequency_cm-1": 140, "symmetry": "Ag", "allowed_in": "Raman", "gruneisen_parameter": 1.9, "slope_cm-1_per_GPa": 12.8, "kinetic_energy_and_motion": "O 77%; shifts NO₃ groups"}, {"frequency_cm-1": 141, "symmetry": "Bu", "allowed_in": "infrared", "gruneisen_parameter": 2.1, "slope_cm-1_per_GPa": 14.2, "kinetic_energy_and_motion": "O 58%, Ag 28%; shifts NO₃ groups"}, {"frequency_cm-1": 150, "symmetry": "Au", "allowed_in": "infrared", "gruneisen_parameter": 1.9, "slope_cm-1_per_GPa": 13.7, "kinetic_energy_and_motion": "O 100%; turns NO₃ groups"}, {"frequency_cm-1": 156, "symmetry": "Ag", "allowed_in": "Raman", "gruneisen_parameter": 1.8, "slope_cm-1_per_GPa": 13.9, "kinetic_energy_and_motion": "O 68%, Ag 17%; shifts NO₃ groups"}, {"frequency_cm-1": 160, "symmetry": "Au", "allowed_in": "infrared", "gruneisen_parameter": -0.7, "slope_cm-1_per_GPa": -5.6, "kinetic_energy_and_motion": "O 100%; turns NO₃ groups"}, {"frequency_cm-1": 171, "symmetry": "Bu", "allowed_in": "infrared", "gruneisen_parameter": 0.92, "slope_cm-1_per_GPa": 7.6, "kinetic_energy_and_motion": "O 73%, N 16%; shifts NO₃ groups"}, {"frequency_cm-1": 179, "symmetry": "Ag", "allowed_in": "Raman", "gruneisen_parameter": 0.78, "slope_cm-1_per_GPa": 6.8, "kinetic_energy_and_motion": "O 84%; shifts NO₃ groups"}, {"frequency_cm-1": 187, "symmetry": "Bu", "allowed_in": "infrared", "gruneisen_parameter": 1.75, "slope_cm-1_per_GPa": 15.9, "kinetic_energy_and_motion": "O 89%; turns NO₃ groups"}, {"frequency_cm-1": 196, "symmetry": "Bu", "allowed_in": "infrared", "gruneisen_parameter": 0.75, "slope_cm-1_per_GPa": 7.1, "kinetic_energy_and_motion": "O 67%, Ag 23%"}, {"frequency_cm-1": 200, "symmetry": "Ag", "allowed_in": "Raman", "gruneisen_parameter": 0.49, "slope_cm-1_per_GPa": 4.8, "kinetic_energy_and_motion": "O 52%, Ag 36%; stretches Ag–O"}, {"frequency_cm-1": 238, "symmetry": "Ag", "allowed_in": "Raman", "gruneisen_parameter": 1.12, "slope_cm-1_per_GPa": 12.9, "kinetic_energy_and_motion": "O 93%; turns NO₃ groups"}, {"frequency_cm-1": 239, "symmetry": "Bg", "allowed_in": "Raman", "gruneisen_parameter": 1.72, "slope_cm-1_per_GPa": 19.9, "kinetic_energy_and_motion": "O 93%; turns NO₃ groups"}, {"frequency_cm-1": 719, "symmetry": "Bg", "allowed_in": "Raman", "gruneisen_parameter": 0.08, "slope_cm-1_per_GPa": 2.8, "kinetic_energy_and_motion": "O 94%; bends NO₃ groups"}, {"frequency_cm-1": 721, "symmetry": "Au", "allowed_in": "infrared", "gruneisen_parameter": 0.09, "slope_cm-1_per_GPa": 3.2, "kinetic_energy_and_motion": "O 95%; bends NO₃ groups"}, {"frequency_cm-1": 726, "symmetry": "Ag", "allowed_in": "Raman", "gruneisen_parameter": -0.04, "slope_cm-1_per_GPa": -1.4, "kinetic_energy_and_motion": "O 94%; bends NO₃ groups"}, {"frequency_cm-1": 726, "symmetry": "Bu", "allowed_in": "infrared", "gruneisen_parameter": -0.04, "slope_cm-1_per_GPa": -1.2, "kinetic_energy_and_motion": "O 93%; bends NO₃ groups"}, {"frequency_cm-1": 732, "symmetry": "Bu", "allowed_in": "infrared", "gruneisen_parameter": 0.05, "slope_cm-1_per_GPa": 1.8, "kinetic_energy_and_motion": "O 93%; bends NO₃ groups"}, {"frequency_cm-1": 733, "symmetry": "Ag", "allowed_in": "Raman", "gruneisen_parameter": 0.07, "slope_cm-1_per_GPa": 2.4, "kinetic_energy_and_motion": "O 93%; bends NO₃ groups"}, {"frequency_cm-1": 734, "symmetry": "Ag", "allowed_in": "Raman", "gruneisen_parameter": 0.09, "slope_cm-1_per_GPa": 3.3, "kinetic_energy_and_motion": "O 94%; bends NO₃ groups"}, {"frequency_cm-1": 734, "symmetry": "Bu", "allowed_in": "infrared", "gruneisen_parameter": 0.09, "slope_cm-1_per_GPa": 3.3, "kinetic_energy_and_motion": "O 95%; bends NO₃ groups"}, {"frequency_cm-1": 803, "symmetry": "Au", "allowed_in": "infrared", "gruneisen_parameter": -0.02, "slope_cm-1_per_GPa": -0.7, "kinetic_energy_and_motion": "N 78%, O 22%; bends NO₃ groups"}, {"frequency_cm-1": 806, "symmetry": "Bg", "allowed_in": "Raman", "gruneisen_parameter": -0.1, "slope_cm-1_per_GPa": -4.0, "kinetic_energy_and_motion": "N 78%, O 22%; bends NO₃ groups"}, {"frequency_cm-1": 813, "symmetry": "Bu", "allowed_in": "infrared", "gruneisen_parameter": -0.08, "slope_cm-1_per_GPa": -3.1, "kinetic_energy_and_motion": "N 77%, O 23%; bends NO₃ groups"}, {"frequency_cm-1": 821, "symmetry": "Ag", "allowed_in": "Raman", "gruneisen_parameter": 0.0, "slope_cm-1_per_GPa": 0.1, "kinetic_energy_and_motion": "N 78%, O 22%; bends NO₃ groups"}, {"frequency_cm-1": 1067, "symmetry": "Bu", "allowed_in": "infrared", "gruneisen_parameter": 0.06, "slope_cm-1_per_GPa": 3.3, "kinetic_energy_and_motion": "O 100%; stretches N–O symmetrically"}, {"frequency_cm-1": 1068, "symmetry": "Ag", "allowed_in": "Raman", "gruneisen_parameter": 0.06, "slope_cm-1_per_GPa": 3.2, "kinetic_energy_and_motion": "O 100%; stretches N–O symmetrically"}, {"frequency_cm-1": 1072, "symmetry": "Ag", "allowed_in": "Raman", "gruneisen_parameter": 0.06, "slope_cm-1_per_GPa": 3.3, "kinetic_energy_and_motion": "O 99%; stretches N–O symmetrically"}, {"frequency_cm-1": 1073, "symmetry": "Bu", "allowed_in": "infrared", "gruneisen_parameter": 0.06, "slope_cm-1_per_GPa": 3.3, "kinetic_energy_and_motion": "O 99%; stretches N–O symmetrically"}, {"frequency_cm-1": 1322, "symmetry": "Bg", "allowed_in": "Raman", "gruneisen_parameter": 0.07, "slope_cm-1_per_GPa": 4.6, "kinetic_energy_and_motion": "N 72%, O 28%; stretches N–O antisymmetrically"}, {"frequency_cm-1": 1334, "symmetry": "Au", "allowed_in": "infrared", "gruneisen_parameter": 0.1, "slope_cm-1_per_GPa": 6.7, "kinetic_energy_and_motion": "N 72%, O 28%; stretches N–O antisymmetrically"}, {"frequency_cm-1": 1348, "symmetry": "Ag", "allowed_in": "Raman", "gruneisen_parameter": 0.12, "slope_cm-1_per_GPa": 8.2, "kinetic_energy_and_motion": "N 72%, O 28%; stretches N–O antisymmetrically"}, {"frequency_cm-1": 1353, "symmetry": "Bu", "allowed_in": "infrared", "gruneisen_parameter": 0.02, "slope_cm-1_per_GPa": 1.1, "kinetic_energy_and_motion": "N 72%, O 28%; stretches N–O antisymmetrically"}, {"frequency_cm-1": 1381, "symmetry": "Ag", "allowed_in": "Raman", "gruneisen_parameter": 0.07, "slope_cm-1_per_GPa": 4.8, "kinetic_energy_and_motion": "N 72%, O 28%; stretches N–O antisymmetrically"}, {"frequency_cm-1": 1390, "symmetry": "Bu", "allowed_in": "infrared", "gruneisen_parameter": 0.0, "slope_cm-1_per_GPa": -0.1, "kinetic_energy_and_motion": "N 71%, O 29%; stretches N–O antisymmetrically"}, {"frequency_cm-1": 1448, "symmetry": "Ag", "allowed_in": "Raman", "gruneisen_parameter": 0.02, "slope_cm-1_per_GPa": 1.3, "kinetic_energy_and_motion": "N 71%, O 29%; stretches N–O antisymmetrically"}, {"frequency_cm-1": 1490, "symmetry": "Bu", "allowed_in": "infrared", "gruneisen_parameter": 0.12, "slope_cm-1_per_GPa": 8.6, "kinetic_energy_and_motion": "N 70%, O 30%; stretches N–O antisymmetrically"}], "bulk_modulus_GPa": 21, "percent_change_of_axes_for_1_percent_of_volume": {"a": 0.41, "b": 0.32, "c": 0.38}}, "structure": {"cell": {"a": 20.633, "b": 5.572, "c": 5.496, "beta": 96.13}, "sites": [["Cs", "4i", 0.0905, 0, 0.286], ["Ag", "4i", 0.3213, 0, 0.1796], ["N", "4i", 0.2597, 0, 0.6617], ["N", "4i", 0.4611, 0, 0.2344], ["O", "4i", 0.2186, 0, 0.8127], ["O", "4i", 0.2408, 0, 0.436], ["O", "4i", 0.3196, 0, 0.7322], ["O", "4i", 0.4786, 0, 0.7414], ["O", "8j", 0.0702, 0.3051, 0.7781]], "relaxed_in": "r²SCAN", "starting_structure": "a calculated one from the Materials Project"}, "ground_state": {"method": "r²SCAN", "program": "dft", "energy_above_hull_meV_per_atom": 0, "magnetic_order": "none"}, "notes_on_the_results": {"notes": ["In its harmonic spectrum, by frozen waves, a mode at Γ or on the zone's boundary is too soft, beside the calculation's noise, to be sure of its frequency or that it's real."]}, "run_times": {"this_property": ["r²SCAN relaxation in a fixed cell, 9 runs (20 atoms, 135 k-points): from 12 s (1 step) to 34 s (7 steps) on 16 vCPUs, summing to 3.7 min.", "r²SCAN DFPT Γ-point phonons with their ground state, 3 runs (20 atoms, 36 k-points): 42 to 53 s each on 16 vCPUs (Intel Xeon), summing to 2.3 min.", "Together these used 96 vCPU-minutes."]}}